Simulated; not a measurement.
{"subject": "A step of wet etching: the Ge–Se bond of GeH₂(OH)–SeGeH₃, attacked in water by OH⁻, with 3 further water molecules", "context": "The cluster is a free molecule that stands for one site of GeSe, with no lattice to hold it. The etchant is met in TMAH, KOH and ammonia baths. Clusters and etchants are crossed systematically, so this needn't be a workable etch, and one step's rate isn't a film's etch rate.", "cluster_smiles": "[OH][GeH2:1][Se:2][GeH3]", "etchant_smiles": "[OH-:3]", "numbered_atoms": "1 is the centre, 2 leaves it, and 3 or an atom like it attacks. Protons on N, O, S and halogens are free to move, so the names are of the starting forms.", "total_charge": -1, "method": {"search": "A learned potential (OrbMol-v2), with a correction for the solvent that we fitted to DFT, searched at random for the complexes, intermediates and saddles, with protons passing directly or by way of the other molecules. It kept only paths on which the named etchant breaks the named bond, though a water may bind the centre too, and which leave the cluster's other bonds whole. So an attack by another of the molecules, on another bond or on a capping group may be faster. Most of that search ran on a quicker network that we taught to copy the potential, which then refined the lowest. All structures are closed shells, so no path by way of radicals, or of the solid's own electrons and holes, was searched.", "structures_and_vibrations": "B3LYP-D4 in PySCF, in a C-PCM continuum of water with SMD's radii (but at least 2 Å for metals), then converged the lowest candidates, followed each saddle downhill to both its ends by relaxations in short steps, and gave the vibrations, by differences of its forces. Its basis is def2-SVP on H to F, and def2-TZVP on heavier atoms without the main groups' f functions, with diffuse functions on N, chalcogens and halogens. Every structure, vibration and energy here is from DFT or beyond. ", "energies": "Final energies are single points by PySCF, in the def2-TZVPD basis with density fitting, in SMD's continuum of water at 25 °C, with SMD18's radii for Br and I and at least 2 Å for each metal. Elements past Kr have def2's scalar-relativistic core potentials, and there is no other relativity, no spin–orbit coupling and no counterpoise correction. The second continuum is C-PCM, with 1.2 times the van der Waals radii (1.32 Å for H, and at least 2.4 Å for metals) and no surface tensions. The values in a vacuum are on the same structures. There most ions with two or more negative charges don't bind their last electrons, which only the basis holds in. CCSD(T) is a composite estimate of its basis limit in a vacuum, with ωB97M-V's solvation energy added: Hartree–Fock in quadruple zeta, MP2's correlation extrapolated from triple and quadruple zeta (both by PySCF), and Psi4's DLPNO-CCSD(T) less its local MP2 in triple zeta, with its normal cut-offs, but for a tight one on pairs and looser ones on triples. The bases are jun-cc-pV(n+d)Z for H, B to F and Al to Cl, cc-pwCVnZ for the d block, and aug-cc-pwCVnZ less its highest diffuse shell for the heavier p block, with core potentials from Cu on. The d block's outer cores and the heavier p block's d shells are correlated, and other cores are frozen. On 14 small reactions of ours, the local approximation was 0.014 eV (0.6% of their mean size) from canonical CCSD(T) on average, and at most 0.04 eV (3%), and bound every complex a little too weakly. ωB97M-V was repeated in def2-QZVPPD, as a check of the basis. Psi4 repeated ωB97M-V as a second code, with PCMSolver's IEF-PCM on the same spheres, in the median of five tilings. It began from PySCF's orbitals in a small basis, and took from PySCF SMD's surface tensions and any core potentials' integrals.", "charges_and_bond_orders": "Charges, Wiberg's bond orders (both in intrinsic atomic orbitals) and frontier levels are ωB97M-V's in SMD. Atoms are numbered by their lines in that point's own structure, and angles are in degrees.", "free_energies": "A free energy adds to each method's energy the zero-point and thermal terms of a rigid rotor and harmonic oscillator, with Grimme's free-rotor entropy for soft modes, at 1 mol/L. Each state is the lowest arrangement that was found for it, with no symmetry number or entropy of conformers, so values are for one bond. Changes of conformer and of hydrogen bonds, the moves of protons away from an intermediate's centre or within the reactants' and products' complexes, and a metal's uptake of water are all taken to be fast.", "barriers_and_rates": "The barrier is the largest rise in free energy along the path, from the separate reactants, their complex, or any intermediate that is reached before that rise's top. B3LYP-D4, with estimated thermal terms, judges which minima off the path are so reached. But where such a minimum seemed deep enough to raise the barrier, and its way in lay within about 30 kJ/mol of that top, ωB97M-V at 25 °C settles it for all methods. Every method's barrier is along the path that is lowest by ωB97M-V, which needn't be its own lowest. Rates are Eyring's, with no tunnelling or recrossing. The continuum is that of pure water at 25 °C at every temperature, which is a rough stand-in for a hot or concentrated bath, and its own entropy is counted in the energy. Bringing molecules together costs a gas's entropy here, so a barrier from the separate reactants probably grows too fast with temperature, by roughly 15 kJ/mol in 100 K, and these rates give no reliable activation energy."}, "known_errors": "These calculations missed their check against measurements, in every method. On 31 measured rates of molecules in water, ωB97M-V's barriers are 13 kJ/mol (17%) off on average, which is over a hundredfold in rate. It orders 49 of 53 clearly different pairs of molecules' rates rightly, but its differences are about as far off as the measured ones are large. Against 19 etch rates of Si, Ge and their compounds, each taken as one site's barrier, it's 27 kJ/mol (30%) off, and orders only 16 of 21 clear pairs rightly, so it doesn't predict selectivities. Its 22 activation energies are 30 kJ/mol (51%) too low on average. No molecule tested an oxidation, fluoride's attack on Si, or any bond of Si or Ge but Si–O, and nothing tested HfO₂, ZrO₂, a low-k film or any III–V compound but AlN. Water's own path also runs in such a bath, so a barrier above water's doesn't mean that this etchant slows the step. In our own tests, three new searches in place of the one, with an earlier and less thorough way of following them up, moved 102 barriers by 4 kJ/mol (6%) on average, 13 of them by over 10, and by at most 26. Converging and vibrating the structures again in a triple-zeta basis on every atom moved 21 smaller cases' barriers by 1.2 kJ/mol (1.4%) on average, and by at most 4. The forces leave out the grid's response. Adding it, on a finer grid, moved 34 structures' free energies by 0.3 kJ/mol on average (0.4% of a typical barrier), and by at most 3.", "separate_reactants": {"about": "The zero of every level is the cluster alone at 1 mol/L, and the etchant together with its waters at 1 mol/L, each in the continuum.", "cluster": {"centre": "Ge2", "centre's_charge": 0.85, "centre's_neighbours": [{"atoms": "Ge2–Se3", "group": "Se(Ge), which leaves", "length_ang": 2.374, "bond_order": 0.98, "charge": -0.39}, {"atoms": "Ge2–O1", "group": "OH", "length_ang": 1.82, "bond_order": 0.74, "charge": -0.89, "hydrogen_bonds_accepted": 0, "angle_from_the_leaving_atom": 110}, {"atoms": "Ge2–H6", "group": "H", "length_ang": 1.532, "bond_order": 0.93, "charge": -0.09, "angle_from_the_leaving_atom": 112}, {"atoms": "Ge2–H7", "group": "H", "length_ang": 1.536, "bond_order": 0.92, "charge": -0.09, "angle_from_the_leaving_atom": 107}], "highest_filled_eV": -8.962, "lowest_empty_eV": 0.893}, "etchant_with_its_waters": {"molecules": "OH⁻ + 3 H₂O", "highest_filled_eV": -9.85}}, "mechanism": "direct: no adduct of the new group was found to lie on the path", "lowest_path_found": [{"point": "the reactants' complex", "molecules": "Ge₂SeH₅O⁻ + 4 H₂O", "free_energy_at_25_C_kJ_per_mol": {"ωB97M-V": 5.8, "PBE0-D3(BJ)": 2.1, "r²SCAN-D4": -0.9, "LC-ωPBE-D3(BJ)": 6.9, "ωB97M-V in C-PCM": 0.5}, "energy_without_thermal_terms_by_ωB97M-V_kJ_per_mol": -59.2, "centre": "Ge2", "centre's_charge": 0.83, "centre's_neighbours": [{"atoms": "Ge2–Se3", "group": "Se(Ge), which leaves", "length_ang": 2.414, "bond_order": 0.89, "charge": -0.44}, {"atoms": "Ge2–O1", "group": "O", "length_ang": 1.759, "bond_order": 0.9, "charge": -0.97, "hydrogen_bonds_accepted": 3, "angle_from_the_leaving_atom": 110}, {"atoms": "Ge2–H10", "group": "H", "length_ang": 1.545, "bond_order": 0.91, "charge": -0.11, "angle_from_the_leaving_atom": 104}, {"atoms": "Ge2–H11", "group": "H", "length_ang": 1.546, "bond_order": 0.9, "charge": -0.13, "angle_from_the_leaving_atom": 107}], "imaginary_modes_counted_as_real_per_cm": ["36i"]}, {"point": "saddle 1", "what": "Between the two ends of its descents, Ge2–O5 forms, Ge2–Se3 breaks and H19 moves from O5 to O7.", "unstable_mode_per_cm": "633i", "that_mode_mostly_changes": ["O7–H19", "O5–H19"], "free_energy_at_25_C_kJ_per_mol": {"ωB97M-V": 41.5, "PBE0-D3(BJ)": 38.5, "r²SCAN-D4": 31.7, "LC-ωPBE-D3(BJ)": 46.5, "ωB97M-V in C-PCM": 30.4}, "energy_without_thermal_terms_by_ωB97M-V_kJ_per_mol": -23.1, "centre": "Ge2", "centre's_charge": 0.92, "centre's_neighbours": [{"atoms": "Ge2–Se3", "group": "Se(Ge), which leaves", "length_ang": 2.521, "bond_order": 0.74, "charge": -0.54}, {"atoms": "Ge2–O1", "group": "OH", "length_ang": 1.821, "bond_order": 0.73, "charge": -0.86, "hydrogen_bonds_accepted": 1, "angle_from_the_leaving_atom": 95}, {"atoms": "Ge2–O5", "group": "OH₂", "length_ang": 2.262, "bond_order": 0.27, "charge": -0.83, "hydrogen_bonds_accepted": 0, "angle_from_the_leaving_atom": 179}, {"atoms": "Ge2–H10", "group": "H", "length_ang": 1.532, "bond_order": 0.89, "charge": -0.12, "angle_from_the_leaving_atom": 97}, {"atoms": "Ge2–H11", "group": "H", "length_ang": 1.531, "bond_order": 0.9, "charge": -0.11, "angle_from_the_leaving_atom": 95}], "other_changing_bonds": [{"atoms": "O5–H19", "length_ang": 1.159, "bond_order": 0.48}, {"atoms": "O7–H19", "length_ang": 1.267, "bond_order": 0.38}], "other_imaginary_modes_counted_as_real_per_cm": ["91i"]}, {"point": "the products' complex", "molecules": "GeH₄O₂ + GeSeH₃⁻ + 3 H₂O", "free_energy_at_25_C_kJ_per_mol": {"ωB97M-V": -20.3, "PBE0-D3(BJ)": -17.1, "r²SCAN-D4": -20.4, "LC-ωPBE-D3(BJ)": -14.6, "ωB97M-V in C-PCM": -27.5}, "energy_without_thermal_terms_by_ωB97M-V_kJ_per_mol": -96.1, "centre": "Ge2", "centre's_charge": 1.16, "centre's_neighbours": [{"atoms": "Ge2–Se3", "group": "Se(Ge), which leaves", "length_ang": 4.35, "bond_order": 0, "charge": -0.88}, {"atoms": "Ge2–O1", "group": "OH", "length_ang": 1.811, "bond_order": 0.74, "charge": -0.85, "hydrogen_bonds_accepted": 1}, {"atoms": "Ge2–O5", "group": "OH", "length_ang": 1.807, "bond_order": 0.76, "charge": -0.87, "hydrogen_bonds_accepted": 1}, {"atoms": "Ge2–H10", "group": "H", "length_ang": 1.529, "bond_order": 0.92, "charge": -0.1}, {"atoms": "Ge2–H11", "group": "H", "length_ang": 1.53, "bond_order": 0.92, "charge": -0.1}]}], "barrier": {"at_25_C_kJ_per_mol": {"ωB97M-V": 41.5, "PBE0-D3(BJ)": 38.5, "r²SCAN-D4": 32.6, "LC-ωPBE-D3(BJ)": 46.5, "ωB97M-V in C-PCM": 30.4}, "range_over_the_methods_kJ_per_mol": 16.1, "that_range_as_percent_of_ωB97M-V's_barrier": 39, "by_ωB97M-V_it_runs": "from the separate reactants to saddle 1", "its_parts_by_ωB97M-V_kJ_per_mol": {"energy_in_a_vacuum": -97.0, "the_continuum": 73.8, "zero_point_energy": 6.5, "thermal_enthalpy": -3.7, "minus_T_times_entropy": 61.8}, "the_same_rise_by_the_structures'_B3LYP-D4_kJ_per_mol": 48.8, "the_same_rise_in_repeats_kJ_per_mol": {"ωB97M-V/def2-QZVPPD": 43.9, "ωB97M-V by Psi4": 41.2}}, "rates": [{"celsius": 25, "barrier_by_ωB97M-V_kJ_per_mol": 41.5, "log10_of_the_rate_per_second_with_1_mol_per_L_of_etchant": {"ωB97M-V": 5.5, "PBE0-D3(BJ)": 6.0, "r²SCAN-D4": 7.1, "LC-ωPBE-D3(BJ)": 4.6, "ωB97M-V in C-PCM": 7.5}, "log10_of_the_dilute_rate_constant_from_the_separate_reactants_by_ωB97M-V_L_per_mol_s": 5.5}, {"celsius": 80, "barrier_by_ωB97M-V_kJ_per_mol": 52.6, "log10_of_the_rate_per_second_with_1_mol_per_L_of_etchant": {"ωB97M-V": 5.1, "PBE0-D3(BJ)": 5.5, "r²SCAN-D4": 6.5, "LC-ωPBE-D3(BJ)": 4.3, "ωB97M-V in C-PCM": 6.7}}], "net_reaction": {"about": "That bond's reaction with the neutral reagent, between separate molecules in the continuum with no explicit water, each at 1 mol/L but for water, which is pure. Against eight measured equilibria, ωB97M-V's net reactions are 28 kJ/mol (109%) too favourable for the four in which HF replaces a borate's OH, and 6 (47%) off on average for the rest.", "smiles": "O + [OH][GeH2][Se][GeH3] >> [GeH3][SeH] + [OH][GeH2][OH]", "free_energy_at_25_C_kJ_per_mol": {"ωB97M-V": 15.0, "PBE0-D3(BJ)": 24.8, "r²SCAN-D4": 16.7, "LC-ωPBE-D3(BJ)": 17.6, "CCSD(T)": 19.9, "ωB97M-V in C-PCM": 14.6}, "energy_without_thermal_terms_by_ωB97M-V_kJ_per_mol": 36.2}, "starts_in_the_search": 9229, "series": ["GeH₂(OH) bound to a chalcogen, in which what changes is the group that leaves", "GeH₂(OH)–SeGeH₃ with each etchant"], "structures_ang": {"the separate cluster": ["O 1.783 1.287 0.735", "Ge 0.086 1.585 0.146", "Se -1.373 -0.110 0.942", "Ge -0.635 -1.873 -0.509", "H 1.839 1.343 1.703", "H 0.239 1.525 -1.377", "H -0.419 2.917 0.719", "H -1.624 -3.022 -0.267", "H 0.798 -2.283 -0.131", "H -0.694 -1.369 -1.960"], "the reactants' complex": ["O 0.247 0.674 -1.026", "Ge -1.476 0.977 -1.212", "Se -2.569 0.965 0.939", "Ge -2.083 -1.309 1.492", "O 2.348 -1.294 1.417", "O 1.148 1.243 1.375", "O 0.917 -1.851 -0.935", "O 1.949 2.191 -2.342", "H 1.977 -0.390 1.530", "H -1.761 2.387 -1.773", "H -2.135 -0.136 -2.059", "H -0.718 -1.398 2.193", "H -2.073 -2.136 0.193", "H -3.203 -1.777 2.436", "H 1.888 -1.610 0.607", "H 0.350 1.282 1.925", "H 0.788 1.055 0.447", "H 0.627 -0.880 -0.995", "H 0.107 -2.333 -0.713", "H 1.285 1.624 -1.840", "H 2.390 2.715 -1.658"], "saddle 1": ["O -0.573 -0.819 -0.761", "Ge 1.164 -0.519 -1.218", "Se 2.081 -2.419 0.163", "Ge 2.403 -1.288 2.220", "O 0.354 1.155 -2.505", "O -1.469 -0.711 1.789", "O -1.940 1.291 -1.757", "O -2.716 1.671 0.810", "H -1.177 -0.115 -1.129", "H 1.894 0.616 -0.492", "H 1.592 -1.117 -2.561", "H 3.663 -1.862 2.898", "H 2.589 0.217 1.941", "H 1.195 -1.487 3.160", "H 0.818 1.976 -2.280", "H -1.049 -0.812 0.895", "H -0.726 -0.620 2.405", "H -2.564 1.093 -2.470", "H -0.757 1.303 -2.212", "H -2.473 1.554 -0.147", "H -2.310 0.895 1.250"], "the products' complex": ["O 0.975 0.953 1.082", "Ge 2.256 0.885 -0.197", "Se -1.686 2.700 0.102", "Ge -2.915 0.812 0.752", "O 1.665 -0.187 -1.526", "O 0.053 -1.533 1.745", "O -0.680 0.847 -2.612", "O 1.128 -2.667 -0.501", "H 0.203 1.511 0.802", "H 2.436 2.259 -0.844", "H 3.458 0.247 0.501", "H -4.411 0.941 0.367", "H -2.375 -0.476 0.082", "H -2.852 0.589 2.284", "H 1.922 -3.158 -0.242", "H 0.341 -0.606 1.544", "H -0.911 -1.517 1.643", "H -1.004 1.410 -1.875", "H 0.145 0.447 -2.253", "H 1.518 -1.114 -1.204", "H 0.734 -2.344 0.349"]}, "run_times": ["search by a learned potential (OrbMol-v2) plus a model of solvation, 2 runs (11 to 21 atoms): 298 to 1,113 s each on 16 vCPUs (AMD EPYC, Intel Xeon).", "convergence of saddles, with the descents to their ends, by B3LYP-D4 in C-PCM water, in PySCF, 4 runs (21 atoms): 459 to 1,012 s each on 8 vCPUs (AMD EPYC).", "relaxation of the lowest candidates by B3LYP-D4 in C-PCM water, in PySCF, 2 runs (21 atoms): 361 to 383 s each on 8 vCPUs (AMD EPYC, Intel Xeon).", "vibrations by B3LYP-D4 in C-PCM water, in PySCF, 3 runs (21 atoms): 581 to 739 s each on 16 vCPUs (AMD EPYC).", "def2-TZVPD single points in PySCF, in four functionals in SMD water, and in ωB97M-V also in C-PCM and a vacuum, 10 runs (3 to 21 atoms): 18 to 772 s each on 4 vCPUs (AMD EPYC, Intel Xeon).", "search by a learned potential (OrbMol-v2) plus a model of solvation, 4 runs (3 to 10 atoms): 10 to 190 s each on 4 vCPUs (AMD EPYC).", "relaxation of the lowest candidates by B3LYP-D4 in C-PCM water, in PySCF, 5 runs (3 to 11 atoms): 14 to 201 s each on 4 vCPUs (AMD EPYC, Intel Xeon).", "vibrations by B3LYP-D4 in C-PCM water, in PySCF, 5 runs (3 to 11 atoms): 7 to 227 s each on 4 vCPUs (AMD EPYC).", "ωB97M-V/def2-QZVPPD single point in SMD water, in PySCF, 3 runs (21 atoms): 161 to 203 s each on 16 vCPUs (AMD EPYC, Intel Xeon).", "ωB97M-V/def2-QZVPPD single point in SMD water, in PySCF, 2 runs (10 to 11 atoms): 61 to 80 s each on 4 vCPUs (AMD EPYC)."]}